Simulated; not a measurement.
{"formula": "Sc2W3O12", "space_group": "Pbcn", "property": "electric field gradients and quadrupole couplings", "method": {"name": "r²SCAN", "program": "dft", "known_error": "In our tests on 74 crystals, 83 quadrupole couplings of various elements lay typically 10% from the measured ones, and within 25% four times in five, though small ones can be far off."}, "notes": ["The gradients are for atoms at rest. Vzz is the tensor's principal value of largest size. A coupling is the size of eQVzz/h, for the isotope's tabulated quadrupole moment Q (Stone, IAEA, INDC(NDS)-0833, 2021). A site's number counts its element's sites in the structure's order.", "Spin–orbit coupling is left out, which can move the gradients at and beside W. In our tests it moved some heavy elements' by next to nothing, and Bi's in Bi₂Se₃ by over half.", "We haven't compared a gradient at W1 and W2 with measurement, so the known error doesn't cover it.", "The remaining notes are on the crystal's structure and ground state.", "In a wide-gap oxide of Ti, V, Nb, Ta, Mo or W, the gap in r²SCAN is typically 0 to 15% below the measured edge of absorption, by our tests."], "structure": {"cell": {"a": 13.364, "b": 9.622, "c": 9.718}, "sites": [["Sc", "8d", 0.1189, 0.2493, 0.0342], ["W", "4c", 0, 0.9756, 0.25], ["W", "8d", 0.1444, 0.3959, 0.3808], ["O", "8d", 0.0275, 0.3215, 0.4246], ["O", "8d", 0.0603, 0.13, 0.8743], ["O", "8d", 0.0905, 0.0828, 0.1691], ["O", "8d", 0.1397, 0.4219, 0.9081], ["O", "8d", 0.1692, 0.3634, 0.2044], ["O", "8d", 0.2393, 0.3213, 0.4852]], "relaxed_in": "r²SCAN", "starting_structure": "a calculated one from the Open Quantum Materials Database"}, "values": {"sites": {"Sc": {"Vzz_1e21_V_per_m2": 0.46, "asymmetry": 0.31, "Vzz_axis": "at 51° to its shortest bond (to O)", "isotope": "45Sc", "quadrupole_coupling_size_MHz": 2.45, "highest_NQR_line_MHz": 0.519}, "W1": {"Vzz_1e21_V_per_m2": 2.85, "asymmetry": 0.23}, "W2": {"Vzz_1e21_V_per_m2": 3.04, "asymmetry": 0.7}, "O1": {"Vzz_1e21_V_per_m2": 2.43, "asymmetry": 0.09, "isotope": "17O", "quadrupole_coupling_size_MHz": 1.5, "highest_NQR_line_MHz": 0.45}, "O2": {"Vzz_1e21_V_per_m2": 2.52, "asymmetry": 0.07, "isotope": "17O", "quadrupole_coupling_size_MHz": 1.56, "highest_NQR_line_MHz": 0.468}, "O3": {"Vzz_1e21_V_per_m2": 2.26, "asymmetry": 0.07, "isotope": "17O", "quadrupole_coupling_size_MHz": 1.4, "highest_NQR_line_MHz": 0.42}, "O4": {"Vzz_1e21_V_per_m2": 2.4, "asymmetry": 0.04, "isotope": "17O", "quadrupole_coupling_size_MHz": 1.48, "highest_NQR_line_MHz": 0.445}, "O5": {"Vzz_1e21_V_per_m2": 2.22, "asymmetry": 0.17, "isotope": "17O", "quadrupole_coupling_size_MHz": 1.37, "highest_NQR_line_MHz": 0.41}, "O6": {"Vzz_1e21_V_per_m2": 2.43, "asymmetry": 0.09, "isotope": "17O", "quadrupole_coupling_size_MHz": 1.5, "highest_NQR_line_MHz": 0.451}}}, "ground_state": {"method": "r²SCAN", "program": "dft", "energy_above_hull_meV_per_atom": 0, "magnetic_order": "none"}, "run_times": {"this_property": ["r²SCAN single point with electric field gradients (68 atoms, 36 k-points): 45 s on 16 vCPUs (AMD EPYC)."]}}